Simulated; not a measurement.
{"formula": "HgCr2Se4", "space_group": "Fd-3m", "property": "sound speeds, the Debye temperature, and rough estimates of the thermal conductivity", "method": {"name": "Christoffel's equation for sound, starting from the crystal as relaxed in r²SCAN+D3", "program": "dft", "run_in": "r²SCAN+D3", "by_quantity": ["Debye temperature, longitudinal speed of sound, transverse speed of sound: r²SCAN+D3, from the elastic constants"], "in_general": "The elastic constants, from strained cells in the ground state's own method, give the speeds and the Debye temperature. Cahill's model gives the conductivity of a glass, and Slack's formula a rough one for the crystal, with no scattering calculated and the anharmonicity guessed from Poisson's ratio. In our test on 51 measured crystals, with r²SCAN's elastic constants, Slack's was typically off by a factor of 2.6, either way. The ground state's own program gives the stresses. Our own scripts fit the elastic constants to them, and apply the published formulas.", "caveats": ["The ground state's runs didn't search the filling of the open d or f shell, so a state of lower energy, perhaps with a gap, may have been missed."]}, "caution": "Some of these results are doubtful; see the notes after them.", "structure": {"origin_choice": 2, "cell": {"a": 10.759}, "sites": [["Hg", "8a", 0.125, 0.125, 0.125], ["Cr", "16d", 0.5, 0.5, 0.5], ["Se", "32e", 0.2651, 0.2651, 0.2651]], "relaxed_in": "r²SCAN+D3", "starting_structure": "a calculated one from the Materials Project"}, "values": {"longitudinal_sound_speed_of_a_polycrystal_in_km/s": 4.11, "shear_sound_speed_of_a_polycrystal_in_km/s": 2.01, "Debye_mean_of_the_sound_speeds_in_km/s": 2.24, "highest_sound_speed_in_any_direction_in_km/s": 4.35, "lowest_sound_speed_in_any_direction_in_km/s": 1.59, "acoustic_impedance_of_a_polycrystal_in_MRayl": 27.2, "Debye_temperature_from_the_elastic_constants_in_K": 237, "least_lattice_thermal_conductivity_at_300_K_by_Cahill's_model_in_W/(m_K)": 0.54, "lattice_thermal_conductivity_at_300_K_by_Slack's_formula_in_W/(m_K)": null}, "notes_on_the_results": {"notes": ["Sound, from the elastic constants by the DFT code's r²SCAN+D3: in a polycrystal 4.11 km/s lengthwise and 2.01 in shear, from a bulk modulus of 76.1 GPa, a shear modulus of 26.7 GPa and a density of 6.62 g/cm³. Its acoustic impedance is 27.2 MRayl.", "The three waves' speeds in km/s are 3.86, 2.36 and 2.36 along a. Over all directions they range from 1.59 to 4.35.", "Debye temperature: 237 K, from a mean speed of 2.24 km/s, which is over the single crystal's directions and weights the slowest waves most.", "Cahill's model gives 0.54 W/(m K) at 300 K for the conductivity that its lattice would have as a glass, which is roughly the least that it could have.", "In r²SCAN+D3 it is a metal, whose electrons carry and scatter heat, so Slack's estimate is left out."], "on_the_method": {"caveats": ["D3's coefficients change steeply with this crystal's size, which may have given it a false cell, energy, modulus or magnetic order."]}}, "run_times": {"this_calculation": ["r²SCAN+D3 relaxation in a fixed cell for the elastic constants, 3 runs (14 atoms, 9×9×9 k-mesh, spin-polarised): from 25 s (1 step) to 5.2 min (5 steps) on 16 vCPUs (AMD EPYC), summing to 8.9 min."]}}